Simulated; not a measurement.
{"formula": "Ce2Ni3ZnSi4", "space_group": "P-4m2", "property": "plasma frequency and Fermi velocity", "method": {"name": "r²SCAN", "program": "The DFT code and BoltzTraP2 26.3.1", "known_error": "In our tests on 28 metals, its plasma frequencies missed the measured ones by 13% in the median and were mostly too high, most of all in the magnets Fe and FeSn, at 1.7 and 2.6 times the measured."}, "notes": ["BoltzTraP2 interpolated the bands from 2016 irreducible k-points. The sums over the Fermi surface are at 300 K, without spin–orbit coupling, averaged over magnetic domains. The plasma frequency is Drude's, unscreened. All electrons are taken to have one mean free path λ, which isn't calculated. Correlations that make electrons heavier are left out.", "These are the figures of the magnetic order that is given, and can change much with that order.", "Where Ce's 4f states lie at the Fermi level, their correlation can make the real velocity and plasma frequency far lower.", "The remaining notes are on the crystal's structure and ground state.", "r²SCAN leaves the 4f electron of trivalent Ce at the Fermi level, which can make an insulator a metal. A partly filled 4f shell has several states in r²SCAN, and a calculation can end in one that is up to 0.1 eV per atom above the lowest."], "caution": "The crystal's structure or ground state is in some doubt; see the notes after the results.", "values": {"plasma_frequency_eV": 2.45, "rms_fermi_velocity_1e5_m_per_s": 2.3, "resistivity_times_mean_free_path_1e-16_ohm_m2": 22.4, "lowest_plasma_frequency_eV": 1.77, "highest_plasma_frequency_eV": 2.72, "resistivity_times_mean_free_path_along_best_axis_1e-16_ohm_m2": 19.1, "resistivity_times_mean_free_path_along_worst_axis_1e-16_ohm_m2": 34.2}, "structure": {"cell": {"a": 4.045, "c": 9.626}, "sites": [["Ce", "2g", 0, 0.5, 0.2564], ["Ni", "1a", 0, 0, 0], ["Ni", "2g", 0, 0.5, 0.6188], ["Zn", "1b", 0.5, 0.5, 0], ["Si", "1c", 0.5, 0.5, 0.5], ["Si", "1d", 0, 0, 0.5], ["Si", "2g", 0, 0.5, 0.8605]], "relaxed_in": "r²SCAN", "starting_structure": "a calculated one from the Alexandria database"}, "ground_state": {"method": "r²SCAN", "program": "dft", "energy_above_hull_meV_per_atom": 0, "magnetic_order": "antiferromagnetic"}, "notes_on_the_results": {"notes": ["The plasma frequency is 2.72 eV in the ab plane and 1.77 along c, with a root mean square of 2.45. On their own k-mesh, these sums have 0.68 states per eV and atom at the Fermi level.", "The resistivity times λ is 19.1 × 10⁻¹⁶ Ω m² in the ab plane and 34.2 along c, with a harmonic mean of 22.4.", "The remaining notes are on the crystal's structure and ground state.", "Only some starts reach its moments, and DFT often gives such a metal moments that the real one lacks, so this one's may not be real."]}, "run_times": {"this_property": ["r²SCAN single point with band energies, 14 runs (20 atoms, 288 k-points, spin-polarised): from 1.7 min (bands at 60 k-points) to 9.2 min (bands at 320 k-points) on 16 vCPUs, summing to 56 min.", "BoltzTraP2, band interpolation and Boltzmann transport, 5 runs (20 atoms, 24 bands): from 6 s (60 irreducible k-points) to 33 s (2,016 irreducible k-points) on 4 vCPUs, summing to 64 s.", "Together these used 15 vCPU-hours."]}}